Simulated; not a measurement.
{"formula": "Y6GeSi2S3", "space_group": "C2/m", "property": "band gap", "method": {"name": "HSE06, without phonons or spin–orbit coupling", "program": "dft", "known_error": "In our tests HSE06 closed several narrow gaps, of up to 0.3 eV, and an optical one of 0.75 eV. A zero can also be false where the real crystal has a lower symmetry."}, "notes": ["The calculation keeps the crystal's symmetry, so it could miss a gap that needs orbitals or charges to order, or atoms to pair."], "values": {"band_gap_eV": 0.0}, "structure": {"cell": {"a": 17.684, "b": 4.039, "c": 8.118, "beta": 103.73}, "sites": [["Y", "4i", 0.1662, 0, 0.0863], ["Y", "4i", 0.1677, 0, 0.5812], ["Y", "4i", 0.4989, 0, 0.7512], ["Ge", "2a", 0, 0, 0], ["Si", "4i", 0.3333, 0, 0.6664], ["S", "2c", 0, 0, 0.5], ["S", "4i", 0.3334, 0, 0.1665]], "relaxed_in": "r²SCAN", "starting_structure": "a calculated one from the Alexandria database"}, "ground_state": {"method": "r²SCAN", "program": "dft", "energy_above_hull_meV_per_atom": 49, "band_gap_eV": 0.0, "magnetic_order": "none"}, "run_times": {"this_property": ["HSE06 single point with band energies (12 atoms, 80 k-points, bands at 9 k-points): 35 s on 16 vCPUs (AMD EPYC)."]}}